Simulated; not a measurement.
{"formula": "HgS", "space_group": "I-43m", "property": "relaxed structure and formation energy", "method": {"name": "r²SCAN+rVV10", "program": "dft"}, "notes": ["A learned potential took the relaxation's first steps, and DFT finished it. No distortion of lower symmetry was looked for, except any that an order of spins or orbitals brings, so the crystal may be unstable against one.", "The values with spin–orbit coupling rest on a further run, with no atom moved. All the others leave it out.", "The hull is built from a list of measured and predicted phases of these elements, in the same method. Most of those were relaxed by a learned potential and then loosely by DFT, which in a few left the potential's cell as it was."], "caution": "Some of these results are doubtful; see the notes after them.", "values": {"formation_energy_eV_per_atom": -0.048, "energy_above_hull_meV_per_atom": 194, "cohesive_energy_eV_per_atom": 1.96, "band_gap_eV": 0.41, "gap_is_direct": false, "least_direct_gap_eV": 0.55, "density_g_per_cm3": 5.94, "volume_Å3_per_atom": 32.5, "magnetic_order": "none", "formation_energy_with_spin_orbit_eV_per_atom": -0.056, "band_gap_with_spin_orbit_eV": 0.38, "least_direct_gap_with_spin_orbit_eV": 0.5, "dimensions_of_bonding": 3, "is_polar": false, "nearest_neighbours_Å": {"Hg–S": 2.4}, "neighbours": {"Hg": "4 S (1 at 2.40 and 3 at 2.64 Å) [HgS₄, with angles of 86 and 128°]", "S": "4 Hg (1 at 2.40 and 3 at 2.64 Å)"}, "shortest_distances_of_other_pairs_Å": {"Hg–Hg": 3.87}, "lowest_mixture_of_other_formulas": [{"formula": "Hg3S2", "space_group": "Fdd2", "share_of_atoms": 0.833, "formation_energy_eV_per_atom": -0.1, "structure_is_from": "Alexandria"}, {"formula": "S", "share_of_atoms": 0.167}], "energy_above_that_mixture_meV_per_atom": 35}, "measured": ["Measured on HgS (P3121): band gap 2.1 eV (red form).", "Measured on HgS (α (cinnabar, hexagonal), P3121): band gap 2.0 eV.", "Measured on HgS (P3221): band gap 2.0 eV.", "Measured on HgS (red HgS, P3121): band gap 2.1 eV.", "Measured on HgS (phase not stated): cohesive energy 2.04 eV per atom (298 K).", "Measured on HgS (F-43m): cohesive energy 95 kcal/mol (four-coordinate structure).", "Measured on HgS (cinnabar, P3121): density 8.1 g/cm³.", "Measured on HgS (P3121): density 8.09 g/cm³ (vermilion).", "Measured on HgS (phase not stated): density 8.09 g/cm³.", "Measured on HgS (α, P3121): formation enthalpy -58 kJ/mol.", "Measured on HgS (P3121): formation enthalpy -58.16 kJ/mol (298 K, red form).", "Measured on HgS (α (cinnabar), P3121): formation enthalpy -58.2 kJ/mol (298 K).", "Measured on HgS (F-43m): volume 25.05 Å³/atom (diffraction)."], "structure": {"cell": {"a": 8.041}, "sites": [["Hg", "8c", 0.17, 0.17, 0.17], ["S", "8c", 0.3423, 0.3423, 0.3423]], "relaxed_in": "r²SCAN+rVV10", "before_relaxation": {"source": "a calculated one from the Alexandria database", "space_group": "I-43m", "cell": {"a": 8.161}, "sites": [["Hg", "8c", 0.1702, 0.1702, 0.1702], ["S", "8c", 0.3427, 0.3427, 0.3427]]}}, "notes_on_the_results": {"notes": ["With a gap as narrow as this crystal's, r²SCAN+rVV10 can put the wrong valley lowest, as it does in Ge.", "Through its 4 S, Hg shares edges with 3 Hg, and corners with 6 Hg (Hg–S–Hg 122°).", "The formation energy is relative to solid Hg and orthorhombic S₈.", "The crystal lies 194 meV per atom above another structure of this formula, a measured one (COD 9012082) in space group P3_221. That structure has a formation energy of −0.242 eV per atom and 23.9 Å³ per atom, and is listed with 6 atoms in its primitive cell. On its own mesh of k-points, that structure's gap is 1.7 eV in r²SCAN+rVV10.", "No moments survive from a start with parallel spins.", "The band gap is indirect, from H to Γ. The least direct gap lies at Γ.", "In r²SCAN+rVV10, a gap as narrow as this crystal's is often half the real one, or less."], "on_the_method": {"known_error": "On compounds with a large volume per atom in our tests, it missed measured formation enthalpies by 0.06 eV per atom and volumes by 1.7% on average. Its competing phases and elements may have used any of our builds. Put on one zero, their energies agreed within 0.13 meV per atom in nine of ten, but about one magnetic run in fifty ended in another state."}}, "run_times": {"relaxation_and_ground_state": ["The learned potential PET-MAD, first guess at the structure, which DFT may not use (8 atoms): 17 s on 4 vCPUs (AMD EPYC).", "r²SCAN+rVV10 single point, 3 runs (8 atoms): from 5 s (4×4×4 k-mesh) to 20 s (6×6×6 k-mesh) on 4 vCPUs, summing to 35 s.", "r²SCAN+rVV10 relaxation (8 atoms, 5×5×5 k-mesh, 5 steps): 17 s on 4 vCPUs (Intel Xeon).", "r²SCAN+rVV10 single point with band energies, 2 runs (8 atoms, 5×5×5 k-mesh): 7 s (bands at 4 k-points) and 20 s (bands at 29 k-points) on 4 vCPUs.", "r²SCAN+rVV10+SOC single point with band energies (8 atoms, 4×4×4 k-mesh, bands at 5 k-points): 12 s on 16 vCPUs (Intel Xeon).", "Together these used 9.6 vCPU-minutes."]}}